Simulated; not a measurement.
{"reaction": "[Ag(H₂O)₄]⁺ + C₂H₈N₂ ⇌ [Ag(C₂H₈N₂)(H₂O)₂]⁺ + 2 H₂O", "what": "Binding of C₂H₈N₂, to give Ag(I) with 1 × ethylenediamine, at a net charge of +1", "ligand": {"name": "ethylenediamine", "as_a_neutral_molecule": "C₂H₈N₂", "SMILES_without_its_movable_protons,_and_with_its_donors_numbered": "[NH2:1]CC[NH2:2]"}, "about": "An equilibrium in water at 25 °C and infinite dilution, of the sort that decides what wet etches, cleans and polishes dissolve and keep in solution. A complex here has one central atom, and is given in its lowest form found, with whatever number of bound waters that has. Ions and ligands are crossed to fill series, so many of these species would really precipitate, polymerise or react further, or form too slowly to be seen, and none of that is considered.", "series": ["Binding of C₂H₈N₂, to give M(I) with 1 × ethylenediamine, at a net charge of +1", "Binding of L, with a charge of 0, to give Ag(I) with 1 × L, at a net charge of +1", "Binding of C₂H₈N₂, to give Ag(I) with n × ethylenediamine, at a net charge of +1"], "method": {"solvent": "There are two models of the water, both inside a continuum. The fuller one gives each solute 12 explicit outer waters, beyond any that are bound to its centre. The other has no outer waters. The continuum has no hydrogen bonds, and hydrates small or highly charged ions too weakly, so without outer waters a reaction that neutralises charge is often too favourable by many powers of ten.", "structures": "The learned potential OrbMol-v2, with a cheap continuum and corrections from DFT, searched the number of bound waters, the donors, the protons' places, the shape and the conformation. The lowest forms were then relaxed in B3LYP-D4 by PySCF, in C-PCM water with SMD's radii, with def2-SVP on H to F, def2-TZVP on heavier atoms (less the main groups' f functions), and diffuse functions on N, chalcogens and halogens. They were ranked by their free energy in ωB97M-V, the main method, less 8 kJ/mol for each bound water, which is our estimate of its gain from outer waters. The lowest was given outer waters, as were any close second and any likely form with one or two more bound waters, which may last only among outer ones. The lowest of those was then taken, by that method and the potential's vibrations, or by DFT's own where those were in doubt. It's used in every method. The model with no outer waters uses the form from which that cluster was begun, which needn't be its own lowest. Except under its clusters, a species is described below as it is with no outer waters.", "outer_waters": "The learned potential searched about 250 arrangements of the outer waters on that form, and B3LYP-D4 relaxed the whole of the likeliest cluster in which the solute keeps its protons and ligands. Its vibrations are from one-sided differences of DFT's forces, less the potential's estimate of their anharmonic error. A solute X has the chemical potential of X(H₂O)₁₂, less that of (H₂O)₁₂ at a twelfth of the liquid's concentration. One minimum so stands for the liquid's many arrangements. Bound waters may come off as it relaxes, which leaves more than 12 outer ones, and those further ones are subtracted at water's own chemical potential. The solute's conformation isn't searched again among the waters, so it may keep an inner hydrogen bond that they would really open. A free ligand, or an ion with only water's ligands, usually has the mean of two or three independent searches. Any CCSD(T) value with outer waters is ωB97M-V's, plus what CCSD(T) changes in the reaction without them, in which each proton is for this counted as H₃O⁺ less H₂O. There is none if a species has another form among the waters.", "free_energies": "All methods share the terms for nuclear motion: a rigid rotor with B3LYP-D4's unscaled harmonic vibrations, from differences of its forces, with Grimme's free-rotor entropy for modes under about 100 cm⁻¹. Small imaginary wavenumbers, which waters' nearly free turns often give, count as real. The terms include the spin's multiplicity and the symmetry number, which for a complex and its clusters is that of its donors on the nearest ideal polyhedron, halved if it's chiral and its ligand isn't. A linear complex has the whole molecule's, if that is larger. Other forms, conformers and orbital degeneracy aren't counted. Solutes are at 1 mol/L, and water is the pure liquid.", "energies": "Final energies are single points by PySCF, in the def2-TZVPD basis with density fitting, in SMD's continuum of water at 25 °C, with SMD18's radii for Br and I and at least 2 Å for each metal. Elements past Kr have def2's scalar-relativistic core potentials, and there is no other relativity, no spin–orbit coupling and no counterpoise correction. The second continuum is C-PCM, with 1.2 times the van der Waals radii (1.32 Å for H, and at least 2.4 Å for metals) and no surface tensions. The values in a vacuum are on the same structures. There most ions with two or more negative charges don't bind their last electrons, which only the basis holds in. CCSD(T) is a composite estimate of its basis limit in a vacuum, with ωB97M-V's solvation energy added: Hartree–Fock in quadruple zeta, MP2's correlation extrapolated from triple and quadruple zeta (both by PySCF), and Psi4's DLPNO-CCSD(T) less its local MP2 in triple zeta, with its normal cut-offs, but for a tight one on pairs and looser ones on triples. The bases are jun-cc-pV(n+d)Z for H, B to F and Al to Cl, cc-pwCVnZ for the d block, and aug-cc-pwCVnZ less its highest diffuse shell for the heavier p block, with core potentials from Cu on. The d block's outer cores and the heavier p block's d shells are correlated, and other cores are frozen. On 14 small reactions of ours, the local approximation was 0.014 eV (0.6% of their mean size) from canonical CCSD(T) on average, and at most 0.04 eV (3%), and bound every complex a little too weakly.", "water": "With outer waters, a water molecule's chemical potential is the step from (H₂O)₁₂ to (H₂O)₁₃, by the means of about 16 searches of each. Without them, it's that of one molecule in the continuum, at 55.34 mol/L.", "properties": "Charges, spins and Wiberg's bond orders are of ωB97M-V's orbitals in SMD, in intrinsic atomic orbitals that are built on the free atoms' Hartree–Fock orbitals. The frontier levels are that calculation's too, where the lowest empty one is often a diffuse state, and the dipole is about the centre of mass.", "tests": "Of 464 species that were searched again with twice the starts, 13 came out over 14 kJ/mol lower with outer waters, which is 2.5 powers of ten in a constant, and 13 as much higher. The largest fall was 25 kJ/mol. Of 925 searches of outer waters on ions that had several, 1 ended over 25 kJ/mol above their middle one, or the lower of two. Such a stray is left out, but wouldn't be noticed in a complex with a ligand, which nearly always has only one. In 189 reactions with no outer waters, ωB97M-V/def2-QZVPPD was 2.9 kJ/mol from the main method on average (4.2% of their free energies' mean size). In 189 reactions with no outer waters, ωB97M-V by Psi4 was 0.9 kJ/mol from the main method on average (1.3% of their free energies' mean size).", "runs": "The runs below include those on rival forms, whose warnings needn't apply to the forms that are used."}, "doubts": ["Some of these results are doubtful; see the notes after them."], "results": [{"model": "with 12 outer waters", "equation": "[Ag(H₂O)₄]⁺ + C₂H₈N₂ ⇌ [Ag(C₂H₈N₂)(H₂O)₂]⁺ + 2 H₂O", "known_error": "Against 553 binding constants that were measured, or follow from measured constants, ωB97M-V's values with 12 outer waters were 2.5 powers of ten off on average (50% of their mean size), with a mean error of +1.8. The other methods' average misses were: PBE0-D3(BJ) 3.3, r²SCAN-D4 2.9, CCSD(T) 2.5 (on 131). Between like-charged cases that differ only in the ion or the ligand, the 2741 changes were off by 67% of their measured mean size, and 92% of the 1754 of a power of ten or more had the right sign. Within one oxidation state, the 2708 changes were off by 67% of their measured mean size, and 92% of the 1736 of a power of ten or more had the right sign. The check of ωB97M-V, whose marks were 2 powers of ten, 50% and 85%, was missed. For the 172 with a ligand that we class, like this one, as binding by two donors, the mean error was +2.3, with a standard deviation of 1.8. For the 8 with this case's charges, the mean error was +0.3, with a standard deviation of 1.5. For the 23 with this ion, the mean error was +0.3, with a standard deviation of 2.7. For the 21 with this ligand, the mean error was +2.8, with a standard deviation of 1.6.", "scatter": "Independent searches of one solute's outer waters scatter by about 6 kJ/mol, which here is a standard deviation of about 1.4 in the value.", "log₁₀ K of binding": {"ωB97M-V": 4.8, "PBE0-D3(BJ)": 5.3, "r²SCAN-D4": 4.1}, "agreement": "The 3 methods agree in sign, and span 1.2, or 25% of ωB97M-V's value. They share the structures and the model of the water, whose errors aren't in that spread."}, {"model": "with no outer waters", "equation": "[Ag(H₂O)₅]⁺ + C₂H₈N₂ ⇌ [Ag(C₂H₈N₂)(H₂O)₂]⁺ + 3 H₂O", "known_error": "Against 553 binding constants that were measured, or follow from measured constants, ωB97M-V's values with no outer waters were 9.3 powers of ten off on average (185% of their mean size), with a mean error of +9.3. The other methods' average misses were: PBE0-D3(BJ) 10.0, r²SCAN-D4 10.1, LC-ωPBE-D3(BJ) 10.4, CCSD(T) 9.1 (on 188). Between like-charged cases that differ only in the ion or the ligand, the 2741 changes were off by 121% of their measured mean size, and 93% of the 1754 of a power of ten or more had the right sign. Within one oxidation state, the 2708 changes were off by 120% of their measured mean size, and 93% of the 1736 of a power of ten or more had the right sign. The check of ωB97M-V, whose marks were 2 powers of ten, 50% and 85%, was missed. For the 172 with a ligand that we class, like this one, as binding by two donors, the mean error was +9.8, with a standard deviation of 4.6. For the 8 with this case's charges, the mean error was +3.2, with a standard deviation of 1.3. For the 23 with this ion, the mean error was +4.9, with a standard deviation of 3.1. For the 21 with this ligand, the mean error was +5.5, with a standard deviation of 1.2.", "log₁₀ K of binding": {"ωB97M-V": 9.0, "PBE0-D3(BJ)": 10.3, "r²SCAN-D4": 9.3, "LC-ωPBE-D3(BJ)": 11.2, "CCSD(T)": 10.5}, "agreement": "The 5 methods agree in sign, and span 2.2, or 24% of ωB97M-V's value. They share the structures and the model of the water, whose errors aren't in that spread.", "in_another_continuum": {"ωB97M-V in C-PCM": 10.1}}], "free_energy's_parts_kJ_per_mol": {"ωB97M-V energy in a vacuum": -31.3, "ωB97M-V SMD solvation": -3.1, "B3LYP-D4 nuclear motion, with spin and symmetry": -17.2, "total with no outer waters": -51.6, "ωB97M-V change to the model with outer waters": 24.1, "total with 12 outer waters": -27.5}, "species": [{"species": "[Ag(H₂O)₅]⁺", "spin": "singlet", "coordination_number": 5, "shape": "trigonal bipyramidal", "bonds_to_the_centre": [{"donor": "H₂O", "B3LYP-D4_lengths_Å": [2.478, 2.481, 2.489, 2.504, 2.505], "ωB97M-V_bond_orders": [0.09, 0.09, 0.09, 0.09, 0.09]}], "ωB97M-V_charges_e": {"Ag": 0.76, "H₂O, on average": 0.05}, "most_positive_proton": {"on": "O", "ωB97M-V_charge_e": 0.422, "B3LYP-D4_bond_length_Å": 0.97}, "ωB97M-V_levels_eV": {"highest filled": -9.679, "lowest empty": 0.232}, "ωB97M-V_dipole_D": 1.98, "ωB97M-V_SMD_solvation_energy_kJ_per_mol": -294.4, "CCSD_T1_diagnostic": 0.0101, "B3LYP-D4_zero_point_energy_kJ_per_mol": 302.8, "B3LYP-D4_symmetric_stretch_of_the_bonds_to_the_centre_cm⁻¹": 212, "symmetry_number": 6, "searched": {"relaxations by the learned potential": 264, "constitutions ranked by DFT": 9, "forms that DFT began to relax": 9}, "other_forms": [{"form": "[Ag(H₂O)₄]⁺", "spin": "singlet", "shape": "tetrahedral", "donors": {"H₂O": 4}, "free_energy_above_it_with_no_outer_waters_kJ_per_mol": {"ωB97M-V": -2.3, "PBE0-D3(BJ)": -3.1, "r²SCAN-D4": 1.9, "LC-ωPBE-D3(BJ)": -5.5}}, {"form": "[Ag(H₂O)₃]⁺", "spin": "singlet", "shape": "trigonal planar", "donors": {"H₂O": 3}, "free_energy_above_it_with_no_outer_waters_kJ_per_mol": {"ωB97M-V": -5.5, "PBE0-D3(BJ)": -7.2, "r²SCAN-D4": 1.0, "LC-ωPBE-D3(BJ)": -11.2}}, {"form": "[Ag(H₂O)₂]⁺", "spin": "singlet", "shape": "linear", "donors": {"H₂O": 2}, "free_energy_above_it_with_no_outer_waters_kJ_per_mol": {"ωB97M-V": -3.4, "PBE0-D3(BJ)": -7.4, "r²SCAN-D4": 3.2, "LC-ωPBE-D3(BJ)": -12.3}}], "forms_compared_with_outer_waters": {"about": "Each is from its own search, and as DFT left it. Their free energies are by ωB97M-V and the learned potential's vibrations, and are unsure by about 10 kJ/mol. ", "forms": [{"form": "[Ag(H₂O)₄]⁺", "spin": "singlet", "shape": "tetrahedral", "donors": {"H₂O": 4}, "free_energy_kJ_per_mol": 0}, {"form": "[Ag(H₂O)₃]⁺", "spin": "singlet", "shape": "T-shaped", "donors": {"H₂O": 3}, "free_energy_kJ_per_mol": 24}]}, "its_clusters_with_outer_waters": [{"its_form_in_this_cluster": {"form": "[Ag(H₂O)₄]⁺", "spin": "singlet", "shape": "tetrahedral", "donors": {"H₂O": 4}}, "hydrogen_bonds_given_to_the_outer_waters": 8, "hydrogen_bonds_taken_from_them": 4, "ωB97M-V_charge_on_them_e": 0.33, "B3LYP-D4_bonds_to_the_centre_Å": {"H₂O": [2.318, 2.388, 2.488, 2.581]}, "ωB97M-V_chemical_potential_less_that_with_no_outer_waters_kJ_per_mol": -4.4}, {"hydrogen_bonds_given_to_the_outer_waters": 10, "hydrogen_bonds_taken_from_them": 5, "ωB97M-V_charge_on_them_e": 0.33, "B3LYP-D4_bonds_to_the_centre_Å": {"H₂O": [2.447, 2.479, 2.513, 2.534, 2.548]}, "ωB97M-V_chemical_potential_less_that_with_no_outer_waters_kJ_per_mol": -2.5}]}, {"species": "C₂H₈N₂", "spin": "singlet", "most_positive_proton": {"on": "N", "ωB97M-V_charge_e": 0.289, "B3LYP-D4_bond_length_Å": 1.022}, "ωB97M-V_most_negative_donor's_charge_e": -0.72, "ωB97M-V_levels_eV": {"highest filled": -8.885, "lowest empty": 1.43}, "ωB97M-V_dipole_D": 0.48, "ωB97M-V_SMD_solvation_energy_kJ_per_mol": -39.3, "CCSD_T1_diagnostic": 0.0093, "B3LYP-D4_zero_point_energy_kJ_per_mol": 288.7, "symmetry_number": 2, "searched": {"relaxations by the learned potential": 132, "constitutions ranked by DFT": 1, "forms that DFT began to relax": 5}, "its_clusters_with_outer_waters": [{"hydrogen_bonds_given_to_the_outer_waters": 0, "hydrogen_bonds_taken_from_them": 2, "ωB97M-V_charge_on_them_e": -0.24, "ωB97M-V_chemical_potential_less_that_with_no_outer_waters_kJ_per_mol": 13.5}, {"hydrogen_bonds_given_to_the_outer_waters": 1, "hydrogen_bonds_taken_from_them": 2, "ωB97M-V_charge_on_them_e": -0.2, "ωB97M-V_chemical_potential_less_that_with_no_outer_waters_kJ_per_mol": 15.6}, {"hydrogen_bonds_given_to_the_outer_waters": 1, "hydrogen_bonds_taken_from_them": 2, "ωB97M-V_charge_on_them_e": -0.24, "ωB97M-V_chemical_potential_less_that_with_no_outer_waters_kJ_per_mol": 13.2}]}, {"species": "[Ag(C₂H₈N₂)(H₂O)₂]⁺", "spin": "singlet", "coordination_number": 4, "shape": "irregular, and nearest to tetrahedral", "bonds_to_the_centre": [{"donor": "amine N of C₂H₈N₂", "B3LYP-D4_lengths_Å": [2.354, 2.368], "ωB97M-V_bond_orders": [0.16, 0.15]}, {"donor": "H₂O", "B3LYP-D4_lengths_Å": [2.364, 2.597], "ωB97M-V_bond_orders": [0.12, 0.06]}], "ωB97M-V_charges_e": {"Ag": 0.71, "C₂H₈N₂": 0.19, "H₂O, on average": 0.05}, "most_positive_proton": {"on": "O", "ωB97M-V_charge_e": 0.427, "B3LYP-D4_bond_length_Å": 0.971}, "ωB97M-V_levels_eV": {"highest filled": -8.84, "lowest empty": 0.465}, "ωB97M-V_dipole_D": 2.27, "ωB97M-V_SMD_solvation_energy_kJ_per_mol": -244.3, "CCSD_T1_diagnostic": 0.0104, "B3LYP-D4_zero_point_energy_kJ_per_mol": 418.6, "symmetry_number": 2, "searched": {"relaxations by the learned potential": 352, "constitutions ranked by DFT": 21, "forms that DFT began to relax": 11}, "other_forms": [{"form": "[Ag(C₂H₈N₂)(H₂O)]⁺", "spin": "singlet", "shape": "trigonal planar", "donors": {"amine N of C₂H₈N₂": 2, "H₂O": 1}, "free_energy_above_it_with_no_outer_waters_kJ_per_mol": {"ωB97M-V": -7.2, "PBE0-D3(BJ)": -9.0, "r²SCAN-D4": -5.5, "LC-ωPBE-D3(BJ)": -10.1}}, {"form": "[Ag(C₂H₈N₂)(H₂O)]⁺", "spin": "singlet", "shape": "linear", "donors": {"amine N of C₂H₈N₂": 1, "H₂O": 1}, "free_energy_above_it_with_no_outer_waters_kJ_per_mol": {"ωB97M-V": 8.1, "PBE0-D3(BJ)": 3.3, "r²SCAN-D4": 5.6, "LC-ωPBE-D3(BJ)": 5.3}}], "B3LYP-D4_harmonic_wavenumbers_cm⁻¹": "16 24 31 42 61 74 109 135 174 196 230 254 274 280 376 392 412 451 457 562 858 864 938 966 985 1064 1104 1107 1266 1302 1335 1388 1416 1454 1462 1576 1582 1589 1591 3025 3034 3082 3096 3497 3497 3572 3574 3760 3766 3835 3844", "B3LYP-D4_atoms_Å": "Ag 0.000 0.000 0.000; N -0.973 -1.165 -1.799; C 0.147 -1.645 -2.626; C 1.269 -2.229 -1.769; N 1.839 -1.218 -0.862; H -1.525 -1.953 -1.454; H -1.608 -0.587 -2.351; H 0.535 -0.790 -3.203; H -0.177 -2.412 -3.352; H 0.868 -3.051 -1.154; H 2.033 -2.661 -2.438; H 2.449 -0.580 -1.378; H 2.418 -1.659 -0.147; O -0.664 0.722 2.151; O 0.313 2.516 -0.558; H -1.600 0.980 2.143; H -0.189 1.539 2.375; H 1.072 2.827 -0.039; H -0.444 2.991 -0.181", "forms_compared_with_outer_waters": {"about": "Each is from its own search, and as DFT left it. Their free energies are by ωB97M-V and the learned potential's vibrations, and are unsure by about 10 kJ/mol. ", "forms": [{"form": "[Ag(C₂H₈N₂)(H₂O)₂]⁺", "spin": "singlet", "shape": "tetrahedral", "donors": {"amine N of C₂H₈N₂": 2, "H₂O": 2}, "free_energy_kJ_per_mol": 0}, {"form": "[Ag(C₂H₈N₂)(H₂O)]⁺", "spin": "singlet", "shape": "T-shaped", "donors": {"amine N of C₂H₈N₂": 2, "H₂O": 1}, "free_energy_kJ_per_mol": 0}]}, "its_clusters_with_outer_waters": [{"hydrogen_bonds_given_to_the_outer_waters": 6, "hydrogen_bonds_taken_from_them": 2, "ωB97M-V_charge_on_them_e": 0.22, "B3LYP-D4_bonds_to_the_centre_Å": {"amine N of C₂H₈N₂": [2.291, 2.463], "H₂O": [2.34, 2.541]}, "ωB97M-V_chemical_potential_less_that_with_no_outer_waters_kJ_per_mol": 7.6}], "the_first_cluster's_B3LYP-D4_atoms_Å": "Ag 0.000 0.000 0.000; N -1.341 -1.624 -1.276; C -0.360 -2.249 -2.174; C 0.940 -2.581 -1.442; N 1.593 -1.375 -0.906; H -1.746 -2.320 -0.646; H -2.115 -1.222 -1.805; H -0.146 -1.542 -2.992; H -0.744 -3.176 -2.638; H 0.720 -3.255 -0.599; H 1.603 -3.129 -2.134; H 2.069 -0.855 -1.649; H 2.294 -1.625 -0.207; O -0.766 -0.307 2.404; O -0.706 2.231 0.046; H -1.676 0.072 2.418; H -0.190 0.318 2.902; H -0.061 2.791 -0.458; H -0.669 2.609 0.962; O 2.841 0.754 -2.834; H 2.983 1.224 -1.979; H 2.029 1.142 -3.193; O 2.847 -2.079 1.823; H 3.436 -2.504 2.464; H 1.934 -2.386 2.058; O 3.260 2.067 -0.428; H 3.157 1.535 0.409; H 4.147 2.456 -0.382; O 3.033 0.688 1.864; H 2.315 0.996 2.462; H 2.954 -0.294 1.845; O -0.476 3.475 2.448; H -1.380 3.597 2.829; H -0.140 4.343 2.133; O -3.270 0.855 2.282; H -4.029 0.307 2.529; H -3.386 1.063 1.316; O 1.212 3.832 -0.993; H 1.985 3.267 -0.756; H 1.148 4.501 -0.279; O -3.297 1.530 -0.347; H -2.370 1.877 -0.325; H -3.854 2.299 -0.536; O -3.033 3.380 3.378; H -3.188 2.456 3.064; H -3.114 3.338 4.343; O 0.964 1.504 3.520; H 1.103 1.609 4.473; H 0.489 2.321 3.214; O 0.751 5.633 1.181; H 0.227 6.411 0.931; H 1.535 5.996 1.624; O 0.256 -2.809 2.318; H -0.200 -1.934 2.398; H 0.113 -3.249 3.169"}], "notes_on_the_results": {"doubts": ["[Ag(H₂O)₅]⁺: It has an imaginary wavenumber of 127i cm⁻¹, which was counted as real, so it may not be a minimum.", "C₂H₈N₂: In a cluster with outer waters: It has an imaginary wavenumber of 102i cm⁻¹, which was counted as real, so it may not be a minimum."]}, "run_times": ["a search by a learned potential (OrbMol-v2, with a cheap continuum), with single points by B3LYP-D4 in C-PCM water in PySCF, 3 runs (3 to 13 atoms): 18 to 96 s each on 8 vCPUs (AMD EPYC).", "relaxation of the likeliest forms by B3LYP-D4 in C-PCM water, in PySCF, 3 runs (3 to 13 atoms): 17 to 245 s each on 4 vCPUs (AMD EPYC).", "a search by a learned potential (OrbMol-v2, with a cheap continuum), with single points and forces by B3LYP-D4 in C-PCM water in PySCF, 3 runs (16 to 22 atoms): 85 to 406 s each on 8 vCPUs (AMD EPYC, Intel Xeon).", "relaxation of the likeliest forms by B3LYP-D4 in C-PCM water, in PySCF, 4 runs (16 to 22 atoms): 109 to 354 s each on 8 vCPUs (AMD EPYC, Intel Xeon).", "vibrations by B3LYP-D4 in C-PCM water, in PySCF, 5 runs (3 to 13 atoms): 5 to 359 s each on 4 vCPUs (AMD EPYC, Intel Xeon).", "def2-TZVPD single points in PySCF, in four functionals in SMD water, and in ωB97M-V also in C-PCM and a vacuum, 15 runs (3 to 19 atoms): 11 to 316 s each on 4 vCPUs (AMD EPYC, Intel Xeon).", "vibrations by B3LYP-D4 in C-PCM water, in PySCF, 4 runs (16 to 19 atoms): 129 to 218 s each on 16 vCPUs (AMD EPYC).", "a search of outer waters by a learned potential (OrbMol-v2, with a cheap continuum), 9 runs (46 to 55 atoms): 456 to 990 s each on 32 vCPUs (AMD EPYC, Intel Xeon).", "relaxation with outer waters by B3LYP-D4 in C-PCM water, in PySCF, 9 runs (46 to 55 atoms): 470 to 1,181 s each on 16 vCPUs (AMD EPYC).", "def2-TZVPD single points in PySCF, in three functionals in SMD water, 9 runs (46 to 55 atoms): 549 to 1,230 s each on 16 vCPUs (AMD EPYC).", "vibrations with outer waters by B3LYP-D4 in C-PCM water, in PySCF, 9 runs (48 to 55 atoms): 1,184 to 2,085 s each on 32 vCPUs (AMD EPYC, Intel Xeon)."]}